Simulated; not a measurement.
{"material": "amorphous Nb₃₅Ta₂₄Ti₁₆Te₂₅ oxide", "nominal_atomic_percent": {"Nb": 10.62, "O": 69.65, "Ta": 7.28, "Te": 7.59, "Ti": 4.86}, "how_its_cells_were_made": "The learned potential PET-MAD-S 1.6 cooled 6 melts of about 100 atoms (starting temperature 3300 to 4500 K) at 72 to 99 K/ps, with its pressure corrected to DFT's, to 45% of their starting temperature, and then to 300 K in a few ps. VASP, in r²SCAN+rVV10 without spin, then relaxed each glass's atoms and volume at 0 K. Springs kept the hot anions from pairing. So fast a quench leaves more disorder than a real glass has, and the composition may really crystallise or unmix.", "cell": "Number 6 of 6. One cell's values scatter about the glass's.", "atoms_in_the_cell": {"Nb": 11, "O": 69, "Ta": 7, "Te": 8, "Ti": 4}, "structure": {"method": "A learned potential's quench, last relaxed in r²SCAN+rVV10 by our DFT code.", "cubic_cell_side_angstrom": 11.166, "positions_angstrom": {"Nb": [[0.53, 1.8, 9.42], [6.15, 6.2, 4.64], [6.81, 9.09, 3.47], [2.88, 6.36, 2.97], [8.84, 4.16, 0.18], [1.94, 9.88, 2.06], [5.33, 1.95, 8.21], [2.04, 2.84, 4.16], [6.11, 5.63, 7.91], [5.35, 4.83, 1.34], [10.55, 7.38, 10.84]], "O": [[5.81, 0.76, 0.31], [5.19, 0.1, 8.91], [8.82, 6.12, 0.22], [6.7, 9.86, 5.23], [5.98, 1.47, 6.29], [1.67, 2.27, 10.89], [3.15, 11.0, 2.57], [1.03, 0.08, 9.05], [0.47, 8.84, 10.32], [7.33, 5.1, 4.08], [7.57, 4.69, 7.14], [10.61, 6.7, 9.1], [8.01, 2.29, 0.23], [5.47, 7.84, 3.6], [1.01, 8.53, 7.75], [8.8, 2.1, 6.23], [2.06, 4.85, 9.97], [8.19, 10.72, 9.43], [4.08, 6.1, 8.25], [0.98, 6.42, 3.32], [7.73, 8.35, 1.83], [10.67, 8.21, 1.65], [3.16, 6.62, 4.9], [8.39, 4.07, 9.59], [10.8, 3.87, 10.32], [2.59, 4.0, 5.92], [0.42, 3.18, 5.09], [2.34, 10.25, 0.16], [1.06, 9.81, 3.83], [10.2, 3.52, 1.49], [1.45, 5.82, 7.24], [4.79, 5.44, 3.13], [8.97, 8.6, 10.92], [2.76, 8.15, 2.35], [6.42, 7.02, 6.59], [9.82, 1.82, 8.71], [1.14, 2.77, 7.95], [7.77, 7.65, 4.69], [10.69, 5.72, 5.64], [11.07, 8.15, 5.39], [8.91, 10.31, 6.46], [9.12, 1.45, 2.82], [0.4, 6.08, 0.53], [2.95, 7.77, 10.25], [10.51, 0.55, 4.85], [3.33, 5.81, 1.08], [1.06, 1.97, 2.67], [4.52, 3.01, 1.35], [1.99, 0.84, 5.18], [6.0, 6.66, 1.05], [3.95, 2.25, 4.36], [8.27, 11.09, 0.86], [5.02, 4.95, 10.59], [6.29, 10.73, 2.67], [5.07, 5.18, 5.99], [4.25, 2.33, 9.85], [9.2, 7.72, 7.18], [7.14, 4.32, 1.28], [6.14, 8.94, 10.68], [8.88, 9.81, 3.44], [6.82, 6.56, 9.42], [6.62, 9.09, 7.9], [3.67, 1.53, 7.17], [10.23, 4.21, 7.53], [7.28, 1.96, 8.66], [10.38, 1.26, 11.01], [5.4, 3.82, 8.13], [11.04, 10.77, 1.72], [2.37, 4.34, 3.2]], "Ta": [[9.38, 9.55, 1.66], [3.48, 5.99, 10.15], [7.74, 8.64, 6.45], [8.66, 3.27, 7.74], [10.62, 1.55, 1.79], [11.11, 7.15, 7.27], [7.24, 7.49, 11.14]], "Te": [[4.32, 0.81, 5.54], [10.5, 6.84, 4.14], [2.08, 9.49, 9.56], [0.75, 10.61, 5.47], [7.08, 1.16, 1.75], [1.03, 4.23, 0.38], [8.6, 0.52, 5.19], [3.98, 1.49, 0.31]], "Ti": [[6.47, 10.12, 9.34], [8.66, 1.14, 10.02], [3.28, 5.58, 6.39], [0.7, 4.07, 6.68]]}}, "density": {"method": "The volume that VASP's r²SCAN+rVV10 gave after the learned potential's quench.", "known_error": "It was 4% from the measured density (root mean square) in 45 oxide glasses and dense films.", "g_per_cm3": 5.49}, "thermal_conductivity": {"method": "Calculated by the harmonic theory of Allen and Feldman, in r²SCAN+rVV10 without spin, by our plane-wave PAW DFT code. That relaxed the cell's atoms again at its volume, to 0.003 eV/Å, and found its force constants by perturbation theory, at 500 eV and Γ. They were interpolated to 4×4×4 wavevectors, with the long-ranged forces of the Born charges. A mode's diffusivity sums its couplings to the others by the heat flux, and we gave that sum's delta function a Gaussian's standard deviation of 1.1 meV, which is four spacings of the lower half of the modes. The modes have Bose–Einstein statistics, and the structure is frozen at every temperature. Anharmonicity, the long free paths of sound waves, any electrons' heat and a film's interfaces are left out.", "known_error": "It usually reads low, and it failed its check on films. For about 55 bulk oxide glasses at room temperature, it gave a median 0.8 of the measured value, and 0.65 to 1.1 for eight in ten. About a quarter of those were measured as diffusivities, which we multiplied by our own heat capacities. For 19 oxide and nitride films the median was 0.8 too, but that range was 0.5 to 1.6, and it predicted the changes between one laboratory's films no better than assuming none. In–Zn and In–Ga–Zn oxides read 0.45 to 0.75, and no oxide of Hf or Zr could be checked. Other temperatures are nearly unchecked, and the cold values can be much lower still, as Si₃N₄'s was at 100 K.", "at_300_k_w_per_m_k": 0.679, "along_x_y_and_z_at_300_k_w_per_m_k": [0.593, 0.76, 0.684], "by_temperature_w_per_m_k": {"100 K": 0.339, "150 K": 0.466, "200 K": 0.558, "250 K": 0.627, "300 K": 0.679, "400 K": 0.747, "500 K": 0.786, "600 K": 0.811}}, "dielectric_response": {"method": "Perturbation theory in r²SCAN+rVV10 by our DFT code, on a shifted 2×2×2 mesh, with the ions' part from the harmonic modes at Γ. One soft mode can dominate that part in a cell.", "known_error": "These weren't themselves checked against measurements. In 356 oxide cells both constants were a median 2% above those of a method in VASP, whose static constant erred by about 25% against measured oxides. That one was 1.6 to 1.8 times too high for five of nine films with much La or Zr, and only 0.4 to 0.6 of the four highest measured constants, those of Nb₂O₅, SrTa₂O₆, LaLuO₃ and a bismuth borate.", "electronic_dielectric_constant": 4.65, "static_dielectric_constant": 24.9, "mean_born_charges_e": {"Nb": 6.32, "O": -2.47, "Ta": 6.25, "Te": 4.68, "Ti": 4.97}}, "run_times": ["r²SCAN+rVV10 relaxation, perturbation theory with a field and Allen–Feldman sums in our DFT code (99 atoms): 630 s on 16 vCPUs (AMD EPYC)."]}